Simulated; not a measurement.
{"capacitor": "A film of polar (Pca2₁) Hf₀.₅Zr₀.₅O₂ (001), 8 cation planes thick, at the polar bulk's lattice, between Ir(111) electrodes", "model": "It's a periodic stack at 0 K, which starts as one domain with abrupt, coherent interfaces, though the search may move their outermost anions. One slab of the electrode joins the film's top to the next image's bottom, which shorts the capacitor. The cell's area is 79.2 Å², each plane has 6 of the film's cations, and the electrodes are strained onto it. The alloy is one ordered arrangement, with the same composition in every layer, so its gap can differ from a random alloy's. Unless a change is named, the film starts stoichiometric, with each face ending in half of a plane of O, one for each outermost cation. Polarisation is counted from the cubic fluorite's, with every O kept between its two planes of cations.", "method": "Plane-wave PAW DFT in VASP 6.6.1 at 520 eV, with 3 irreducible k-points, Gaussian smearing of 0.15 eV and no spin. For each face the learned potential PET-MAD proposed structures, from a basin-hopping search of the registry and the outermost atoms' places, at one orientation of the electrode. Where it found several low ones, they were ranked by three DFT steps each, in a film of 6 cation planes whose middle was held as in the bulk. The whole stack's atoms and its third cell vector were then relaxed in r²SCAN+rVV10, with PET-MAD proposing the steps. Every other method is a single point on that structure. A barrier is the distance from the Fermi level to the film's band edge, extrapolated to its outermost cations along the straight line of the electrostatic potential at its middle's atoms, whose slope is the field. In a polar (001) fluorite that line is fitted with a tail from each face, which falls to 31% a plane, so its field is the one that the middle would have without the faces' distortions. r²SCAN+rVV10's edges are those of a crystal that repeats the film's middle, on a Γ-centred mesh and without spin–orbit coupling. Each other method's edges are those, moved by its difference from r²SCAN+rVV10 in the bulk. r²SCAN+rVV10, PBEsol, LDA and RPBE, whose gaps are too small, are each self-consistent in the whole stack, as is TASK, whose gap is wider. The values with HSE06's edges keep r²SCAN+rVV10's potential and Fermi level in the stack. The polarisation is the Berry phase of the crystal that repeats the middle, and the displacement field adds the electrons' response to the film's field, by PBEsol's optical permittivity. A layer's offset is null where it lacks a fifth or more of the bulk's anions. A contact is a pair within 1.2 times the sum of its covalent radii, and isn't a bond where anions lie between two metals.", "known_errors": "These ideal interfaces miss our marks against measured ones, which are rough, oxidised and full of defects. Our 52 barriers with HSE06's edges are a mean of 0.6 eV (28%) off, counting three that we couldn't calculate as wholly wrong, and their changes between electrodes 0.47 eV (94%), with 71% of signs right. In GaN the Fermi level always came out too near the valence band, by up to 1.2 eV. In our own tests, HSE06 in the whole stack differed from its edges alone by a mean of 0.15 eV, and by up to 0.7 (25%). An electrode twice as thick moved two stacks' barriers by up to 0.07 eV (3%), and Quantum ESPRESSO matched VASP's PBEsol barriers to a mean of 0.01 eV (under 1%). The barriers' changes on switching also miss our mark. Eight are a mean of 0.7 eV (130%) from measured ones, which is worse than guessing no change. SrRuO₃'s screening length on BaTiO₃ is 2.1 and 3.4 times two measured ones. An electrode twice as thick moved two stacks' changes by 0.05 eV (14 and 10%). Faces of nearly the same energy can have very different barriers, and the search can miss a lower one. Between HfO₂, Hf₀.₅Zr₀.₅O₂ and ZrO₂ on one electrode, beyond the usual shift between those films, 30% of the barriers differed by over 0.25 eV (14% of their mean), and the worst by 2.5 eV, which can reverse the change on switching. So such a difference may come from the face that was found, and not from the film or electrode.", "numerical_checks": "The relaxation took 6 DFT points, and left a largest force of 0.016 eV/Å. With the faces' tails fitted, r²SCAN+rVV10's voltage across the film, as the top's barrier less the bottom's, is 0.45 V, where a plain line gives 0.11. A single point with spin ended with no moment over 0.05 µB. A finer k-mesh moves PBEsol's barriers by up to 0.002 eV (0.0% of its gap), and the voltage across the film from 0.440 to 0.443 V (by 1%).", "doubts": ["The electrode is strained by up to 6.7%."], "the_film's_bulk": {"lattice": "stress-free", "atoms_in_its_cell": 12, "that_cell's_r²SCAN+rVV10_edges_A": [5.245, 5.035, 5.057], "angles_deg": [90.0, 90.0, 90.0], "gaps_eV": {"r²SCAN+rVV10": 4.59, "PBEsol": 4.03, "LDA": 3.97, "RPBE": 4.14, "TASK": 5.33, "HSE06": 5.75}, "the_polar_phase's_r²SCAN+rVV10_polarisation_across_the_film_uC_per_cm2": 54.7, "its_PBEsol_optical_permittivity": 5.22}, "the_electrodes": {"crystal": "fcc Ir", "face": "Ir(111)", "r²SCAN+rVV10_bulk_a_b_c_A": [3.847, 3.847, 3.847], "principal_strains_to_fit_the_film_percent": [1.9, -6.7], "atomic_planes": 5, "atoms_in_its_first_plane": {"Ir": 13}}, "on_switching": {"about": "The downward state is the upward one inverted. Each polarity has its own lowest interfaces, so these include any change in their bonding or registry, which a real electrode may not follow. The effective screening length is ε₀ times the barrier's change over the displacement field's, and is negative where that bonding outweighs the imperfect screening.", "either_electrode": {"electron_barrier_with_the_polarisation_pointing_away_less_towards_it_eV": {"r²SCAN+rVV10": -0.45, "PBEsol": -0.44, "LDA": -0.43, "RPBE": -0.45, "TASK": -0.49, "the_methods_agree_in_sign": "yes", "PBEsol_on_a_finer_k-mesh": -0.44}, "r²SCAN+rVV10_effective_screening_length_A": -0.034}}, "polarised_upwards": {"outcome": "It stays polar, with 106% of the bulk's polarisation across its middle.", "between_the_outermost_cation_planes_A": 17.52, "barriers_at_the_bottom_and_top_eV": {"HSE06's edges on r²SCAN+rVV10's line-up": {"for_electrons": [3.17, 3.62], "for_holes": [2.62, 2.17]}, "r²SCAN+rVV10": {"for_electrons": [2.75, 3.2], "for_holes": [1.89, 1.43]}, "PBEsol": {"for_electrons": [2.39, 2.83], "for_holes": [1.68, 1.24]}, "LDA": {"for_electrons": [2.33, 2.76], "for_holes": [1.69, 1.26]}, "RPBE": {"for_electrons": [2.46, 2.91], "for_holes": [1.73, 1.27]}, "TASK": {"for_electrons": [3.21, 3.7], "for_holes": [2.16, 1.67]}, "PBEsol_on_a_finer_k-mesh": {"for_electrons": [2.38, 2.83], "for_holes": [1.68, 1.24]}}, "upward_field_in_the_film_MV_per_cm": {"r²SCAN+rVV10": 2.6, "PBEsol": 2.5, "LDA": 2.4, "RPBE": 2.6, "TASK": 2.8}, "r²SCAN+rVV10_in_the_middle": {"upward_polarisation_of_its_structure_at_no_field_uC_per_cm2": 58.0, "upward_displacement_field_uC_per_cm2": 59.1, "strain_across_the_film_percent": -0.3}, "r²SCAN+rVV10_cation_planes_from_the_bottom": {"height_A": [0.0, 2.53, 5.07, 7.59, 10.12, 12.63, 15.13, 17.52], "cations'_offset_above_their_layer's_anions_A": [null, 0.29, 0.3, 0.31, 0.31, 0.32, 0.34, null], "that_offset_in_the_bulk_A": [0.29, 0.29, 0.29, 0.29, 0.29, 0.29, 0.29, 0.29], "states_at_the_Fermi_level_per_eV_and_cation": [0.042, 0.0023, 0.0002, 1.4e-05, 3.3e-05, 0.00038, 0.0045, 0.064], "cations'_mean_Bader_charge_e": [2.59, 2.67, 2.67, 2.67, 2.67, 2.67, 2.67, 2.5]}, "r²SCAN+rVV10_interfaces": {"bottom": {"outermost_cations_to_the_electrode's_first_plane_A": 3.04, "that_plane's_buckling_A": 0.99, "outermost_non-metals'_heights_beyond_those_cations_A": {"O": [1.15, 1.16, 1.21, 1.21, 1.23, 1.26]}, "contacts_from_the_film_to_the_electrode": [{"pair": "O–Ir", "per_nm2": 10.1, "shortest_and_mean_A": [1.97, 2.05]}, {"pair": "Zr–Ir", "per_nm2": 13.9, "shortest_and_mean_A": [2.9, 3.46]}, {"pair": "Hf–Ir", "per_nm2": 12.6, "shortest_and_mean_A": [3.08, 3.5]}], "Bader_charge_of_the_electrode's_nearer_half_e_per_nm2": 1.05, "outermost_non-metals'_mean_Bader_charges_e": {"O": -1.12}, "search": "PET-MAD relaxed 192 structures, and DFT tried 4. In J/m² over the chosen one they had 0.00, 0.03, 0.05, 0.06 in r²SCAN+rVV10, roughly, and 0.00, 0.02, 0.04, 0.06 on PET-MAD."}, "top": {"outermost_cations_to_the_electrode's_first_plane_A": 2.6, "that_plane's_buckling_A": 0.21, "outermost_non-metals'_heights_beyond_those_cations_A": {"O": [-0.14, -0.11, 0.39, 0.41, 0.43, 0.44]}, "contacts_from_the_film_to_the_electrode": [{"pair": "O–Ir", "per_nm2": 5.0, "shortest_and_mean_A": [2.12, 2.14]}, {"pair": "Zr–Ir", "per_nm2": 15.1, "shortest_and_mean_A": [2.72, 3.27]}, {"pair": "Hf–Ir", "per_nm2": 13.9, "shortest_and_mean_A": [2.78, 3.17]}], "the_film_is_reconstructed_here": "Its atoms under the outermost cations lie up to 0.6 Å from the bulk's sites.", "Bader_charge_of_the_electrode's_nearer_half_e_per_nm2": -2.2, "outermost_non-metals'_mean_Bader_charges_e": {"O": -1.23}, "search": "PET-MAD relaxed 192 structures, and DFT tried 4. In J/m² over the chosen one they had 0.00, 0.00, 0.04, 0.00 in r²SCAN+rVV10, roughly, and -0.03, -0.03, -0.00, 0.00 on PET-MAD."}}, "r²SCAN+rVV10_structure": {"formula": "O96Zr24Hf24Ir65", "cell_A": [[5.247, 5.035, 0.0], [-5.242, 10.07, 0.0], [1.601, -2.269, 32.265]], "only_these_atoms_are_printed": "those from 0.7 Å inside the outermost cations' planes to 3.7 Å outside", "atoms_x_y_z_A": "Ir 3.31 4.48 -3.23; Ir -4.70 10.51 -3.22; Ir -0.88 7.81 -3.22; Ir -0.40 10.51 -3.20; Ir -3.34 6.75 -3.18; Ir -1.26 5.08 -3.17; Ir 1.20 6.17 -3.17; Ir 1.63 8.93 -3.16; Ir 0.81 3.49 -3.15; Ir 3.73 7.25 -3.14; Ir -2.46 11.87 -3.10; Ir -2.79 9.31 -2.28; Ir -0.03 13.06 -2.24; O 3.63 4.09 -1.26; O -1.18 8.29 -1.23; O 4.01 6.84 -1.21; O 1.23 6.19 -1.21; O 0.94 3.50 -1.16; O 1.51 9.00 -1.15; Zr 2.53 2.58 -0.06; Zr 2.41 7.46 -0.01; Hf -0.05 9.81 -0.01; Hf 4.99 5.08 0.00; Zr -2.74 7.56 0.03; Hf 0.09 4.97 0.05; O -1.73 5.90 0.55; O -1.78 10.92 0.56; O 0.83 11.53 0.64; O 4.74 5.72 17.39; O -3.11 11.96 17.41; Hf 0.11 7.47 17.49; Zr -2.39 10.13 17.51; Hf 0.20 2.53 17.51; Zr -2.52 5.01 17.53; Hf 0.27 12.64 17.55; Zr 2.84 4.98 17.56; O -0.41 10.78 17.92; O -3.02 6.97 17.94; O 1.95 6.76 17.95; O -0.61 5.62 17.96; Ir -0.03 10.88 20.03; Ir 1.23 3.89 20.07; Ir -0.76 5.49 20.07; Ir -2.84 7.04 20.07; Ir 1.67 6.67 20.09; Ir 2.01 9.33 20.11; Ir -0.40 8.22 20.12; Ir -1.17 2.78 20.12; Ir 0.40 13.65 20.13; Ir -2.45 9.73 20.19; Ir -2.03 12.45 20.20; Ir 0.79 1.21 20.22; Ir 3.64 5.05 20.24"}}, "run_times": ["r²SCAN+rVV10 relaxation of the film's bulk crystal in VASP (12 atoms): 974 s on 32 vCPUs (AMD EPYC).", "r²SCAN+rVV10, PBEsol, LDA, RPBE, TASK band edges of the film's bulk crystal in VASP (12 atoms): 110 s on 32 vCPUs (AMD EPYC).", "HSE06 band edges of the film's bulk crystal in VASP (12 atoms): 2,856 s on 32 vCPUs (AMD EPYC).", "r²SCAN+rVV10 Berry phases and PBEsol optical permittivity of the film's bulk crystal in VASP (12 atoms): 1,084 s on 32 vCPUs (AMD EPYC).", "r²SCAN+rVV10 relaxation of an electrode's bulk crystal in VASP (4 atoms): 359 s on 16 vCPUs (AMD EPYC).", "search for an interface's structure with the learned potential PET-MAD, 2 runs (137 atoms): 702 to 1,904 s each on 32 vCPUs (AMD EPYC, Intel Xeon).", "first relaxation of a capacitor with the learned potential PET-MAD, 8 runs (173 to 209 atoms): 24 to 34 s each on 8 vCPUs (AMD EPYC, Intel Xeon).", "r²SCAN+rVV10 relaxation of a capacitor in VASP, with steps from PET-MAD, 8 runs (173 to 209 atoms): 3,393 to 13,945 s each on 32 vCPUs (AMD EPYC, Intel Xeon).", "r²SCAN+rVV10 single point of a capacitor in VASP, with Bader charges by critic2 (209 atoms): 2,847 s on 32 vCPUs (AMD EPYC).", "PBEsol, LDA, RPBE single points of a capacitor in VASP (209 atoms): 3,509 s on 32 vCPUs (Intel Xeon).", "PBEsol single point of a capacitor in VASP (209 atoms): 2,255 s on 32 vCPUs (AMD EPYC).", "r²SCAN+rVV10 single point of a capacitor with spin in VASP (209 atoms): 6,059 s on 32 vCPUs (AMD EPYC).", "TASK single point of a capacitor in VASP (209 atoms): 2,973 s on 32 vCPUs (Intel Xeon).", "r²SCAN+rVV10 band edges and Berry phase of a crystal that repeats the film's middle in VASP (12 atoms): 90 s on 32 vCPUs (AMD EPYC)."]}